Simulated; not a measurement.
{"formula": "SrNbF6", "space_group": "R-3m", "property": "band gap and magnetic moments under pressure", "method": {"name": "r²SCAN, from cells of slightly less and more volume with the shape and atoms relaxed, at 0 K", "program": "dft", "known_error": "In our tests of r²SCAN on nine mostly stiff crystals without moments, the gap's dE/d ln V was on average 1.0 eV from the measured one and its dE/dP 7 meV per GPa, though a soft crystal's error per GPa can be many times that, and those tests say nothing of a magnet's slopes."}, "notes": ["The remaining notes are on the crystal's structure and ground state.", "r²SCAN can choose the wrong magnetic order, or give one to a crystal that really has none."], "caution": "Some of these results are doubtful; see the notes after them.", "structure": {"cell": {"a": 6.337, "c": 14.621}, "sites": [["Sr", "3a", 0, 0, 0], ["Nb", "3b", 0, 0, 0.5], ["F", "18h", 0.1524, 0.8476, 0.5728]], "relaxed_in": "r²SCAN", "starting_structure": "a calculated one, made by putting other elements into a structure from the Materials Project or the Crystallography Open Database and relaxing it with the learned potential PET-OMat"}, "values": {"gap_slope_with_pressure_meV_per_GPa": 3.1, "gap_slope_with_log_volume_eV": -0.16, "least_direct_gap_slope_with_log_volume_eV": -0.56, "log_moment_slope_with_log_volume": 0.03, "hydrostatic_bulk_modulus_GPa": 50.4}, "ground_state": {"method": "r²SCAN", "program": "dft", "energy_above_hull_meV_per_atom": 62, "band_gap_eV": 0.73, "magnetic_order": "ferromagnetic", "kind_of_order_is_decided_in_this_method": false}, "notes_on_the_results": {"notes": ["With 2% less and more volume (steps of 0.02 in ln V), and the shape and atoms relaxed, in the same magnetic order, the pressure changes by +1.06 and −0.96 GPa, which is a bulk modulus of 50.4 GPa. Each 1% of volume changes a by 0.17% and c by 0.65%.", "The r²SCAN gap changes by +3 meV when squeezed and by −3 meV when stretched, so dE/d ln V is −0.16 eV and dE/dP is 3.1 meV per GPa.", "The least direct gap changes by +11 meV when squeezed and by −11 meV when stretched, so its dE/d ln V is −0.56 eV and its dE/dP is 11.1 meV per GPa.", "The integral of the spin density's size, which is 0.13 μB per atom, changes by −0.07% when squeezed and by +0.07% when stretched, so d ln m/d ln V is 0.03. The net moment doesn't change.", "Its elastic constants didn't settle whether the structure is mechanically stable, and these results are for it with its symmetry kept.", "A slope of under 1 eV in the volume is within the method's error, so even its sign is unsure.", "The remaining notes are on the crystal's structure and ground state.", "The crystal's relaxation began in space group R-3 with 8 atoms in the primitive cell, and ended within 0.03 Å of the higher symmetry of space group R-3m.", "The magnetic order is undecided, since the lowest states are too close to rank with confidence.", "The gap depends on the order: in r²SCAN and on the same k-points, another state, with opposed spins and no net moment, has a gap that is 0.07 eV wider.", "Without a U, the gap in r²SCAN of a compound with moments on an open d shell can be several times too narrow."]}, "run_times": {"this_property": ["r²SCAN relaxation in a fixed cell, 7 runs (8 atoms, 6×6×6 k-mesh, spin-polarised): from 8 s (2 steps) to 19 s (3 steps) on 16 vCPUs (AMD EPYC), summing to 84 s.", "r²SCAN single point with band energies, 3 runs (8 atoms, 6×6×6 k-mesh, bands at 45 k-points, spin-polarised): 7 to 9 s each on 16 vCPUs (AMD EPYC), summing to 24 s.", "Together these used 29 vCPU-minutes."]}}